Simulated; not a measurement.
{"fragment": "Ru(acac)2(CO)2", "formula": "RuC12H14O6", "covered_by": "Ru*, 36 in the cell, or 22.3 a nm²", "abbreviations": {"acac": "acetylacetonate, C5H7O2"}, "face": "RuAl(100)", "about": "Part of a network of reactions for the thermal atomic layer deposition of RuAl on itself. The slab was cut from the crystal at rev-vdW-DF2's lattice (a = 2.993 Å), and is 8.8 Å thick, with its lowest 57% of atoms held and Al outermost. In rev-vdW-DF2 it had the lowest surface energy of 8 endings of 5 low-index faces that aren't polar, each in its smallest cell, at chemical potentials midway between those of the film's equilibria with its two neighbouring solids. In rev-vdW-DF2's tests of this slab with Cl, CO and an adatom, a finer k-mesh than the energies' moved an energy of adsorption by up to 0.02 eV (0.9%), a wider cell (where the site was the same) by 0.02 eV (0.9%), and more held layers by 0.02 eV (1.2%), where the percentages are of those energies' mean size.", "method": "Plane-wave PAW DFT in our DFT code. rev-vdW-DF2 made the structures and vibrations, from starts that learned potentials proposed, and r²SCAN+rVV10, optB88-vdW and RPBE are single points on those structures. optB88-vdW is close kin to rev-vdW-DF2, so their agreement shows little. RPBE has no dispersion, so it binds large fragments too weakly, to the slab and to each other. A star marks what is adsorbed. Energies are electronic, with no zero-point energy unless they say so. PET-MAD ran with D3 dispersion. The slab is Al72Ru54, with its lowest 72 atoms held, in a cell of 1.61 nm² by 30 Å, with a dipole correction. Its k-mesh is 2×2 shifted for structures and 3×3 for energies, which are extrapolated from a Gaussian smearing of 0.2 eV. Each energy had a search for lower electronic states. rev-vdW-DF2's also tested for a magnet, and the other methods have spin only where it found one. In a bond or a structure the slab's atoms are marked (s) and the layer's (l), and z is from the slab's highest atom under the layer alone. Atoms count as bonded within 1.22 times the sum of their covalent radii plus 0.1 Å, and hollows of different stacking aren't told apart. Wavenumbers are with the slab held still, so by the reduced mass the stretch of a bond to one of its atoms is too low, by up to about half where that atom is much the lighter. The layer is held still too, so the stretch of a heavy atom's bond to one of its light atoms can be several times too low. The layer serves as the surface. Its atoms stay near their places in the lowest arrangement found in which all touch the slab, and none of the slab's moves by over about 1.8 Å. Each energy is taken against that layer alone. Whatever the equation names is added to the whole layer. Whether such a layer would form, or last at a process's temperature, isn't tested here.", "the_layer_alone_in_rev-vdW-DF2": {"copies_by_their_bonds": {"Ru to 4 Al and 1 Ru": 18, "Ru to 1 Al": 10, "no bond to the slab": 8}, "contacts_of_bonding_length_between_copies": {"Ru–Ru": 124}}, "known_errors": ["Against 9 binding energies of H, O and small molecules on Ru, Rh and Ir, derived from measurements, the mean absolute error was 0.33 eV (29% of the mean size) in rev-vdW-DF2, 0.49 (43%) in r²SCAN+rVV10, 0.33 (29%) in optB88-vdW and 0.29 (25%) in RPBE. In rev-vdW-DF2, all of them were too strong. RPBE's error is mostly that of NH₃ and two alkanes, which it binds too weakly or not at all. In rev-vdW-DF2, 7 differences between them of over 0.2 eV (0.61 on average) were 25% off, and 100% had the right sign. So rev-vdW-DF2 missed our pass mark (0.2 eV and 25%, with differences under 50% off and 85% right in sign). Trends between faces are barely tested. No measured case had a halogen, a precursor or a large ligand, or was on Mo or a compound.", "In all 26 whole reactions that were checked against tabulated enthalpies (of metal halides, carbonyls and RuO₄), all four methods put the way from the gaseous precursor to the film too far uphill, by a mean 1.6 to 1.9 eV a molecule (47% to 57% of the mean size). Their spread doesn't show this error, and how it's shared among the steps is unknown.", "That check is of clean faces. Among spectators only two values were checked, water's binding among O on Ru and CO's barrier to burning among O on Rh (with 0.44 of a layer, against the measured 0.5), and the mean absolute error was 0.18 eV (20% of the mean size) in rev-vdW-DF2, 0.33 (37%) in r²SCAN+rVV10, 0.18 (21%) in optB88-vdW and 0.27 (30%) in RPBE. These are too few for a pass.", "A lower arrangement may exist. A fragment that is no step's reactant has seldom had such a start.", "Of 161 random states and tops on covered faces, a search twice as long from another seed found one lower by over 0.1 eV for 29 (18%), by 1.12 eV at most, and only a higher one for 25. It found one for 1 of the 2 that had none.", "In 14 random cases with no spin in the narrower cells, VASP's r²SCAN+rVV10 gave the saddles' heights over their two ends within 0.008 eV of this program's on average (1.0% of their mean size), and 0.04 eV at worst."], "search": "The learned potential PET-MAD relaxed 112 starts, and then 96 changes to the lowest. The starts brought the free molecule down onto the layer, and as that could bond its centre to the surface, 72 more were docked. Another learned potential relaxed the lowest again, with more starts. DFT relaxed 4 of the proposed structures.", "reaction": "Ru(acac)2(CO)2(g) → Ru(acac)2(CO)2*", "its_energy_eV": {"covered": {"rev-vdW-DF2": -5.18, "r²SCAN+rVV10": -5.54, "optB88-vdW": -5.16, "RPBE": -1.71, "range": "3.83 eV, 87% of their mean size (0.38 eV without RPBE)", "signs": "agree"}, "clean": {"rev-vdW-DF2": -4.51, "r²SCAN+rVV10": -4.46, "optB88-vdW": -4.86, "RPBE": -2.2}}, "rise_from_the_clean_face_eV": {"rev-vdW-DF2": -0.67, "r²SCAN+rVV10": -1.09, "optB88-vdW": -0.3, "RPBE": 0.49, "range": "1.58 eV, 248% of their mean size (0.79 eV without RPBE)", "signs": "differ, but only by RPBE's"}, "in_rev-vdW-DF2": {"bonded": "C to 1 Ru (×5); O to 1 Ru (×3)", "bonded_on_the_clean_face": "O to 1 Al (×4); C to 1 Al", "bonds_to_the_slab_Å": {"C6–Ru(l)": [2.17], "O7–Ru(l)": [2.04], "C8–Ru(l)": [2.33], "C10–Ru(l)": [2.1], "O15–Ru(l)": [2.21], "C20–Ru(l)": [2.12], "O21–Ru(l)": [2.17], "C22–Ru(l)": [2.2]}, "own_bonds_Å": {"C2–C6": 1.51, "Ru1–O7": 2.16, "C6–O7": 1.4, "C6–C8": 1.45, "C8–C10": 1.46, "C10–C11": 1.52, "Ru1–O15": 2.07, "C10–O15": 1.39, "C16–C20": 1.53, "Ru1–O21": 2.07, "C20–O21": 1.4, "C20–C22": 1.5, "C22–C24": 1.45, "C24–C25": 1.51, "Ru1–O29": 2.08, "C24–O29": 1.27, "Ru1–C30": 1.85, "C30–O31": 1.16, "Ru1–C32": 1.86, "C32–O33": 1.16}, "bader_charge_e": -1.17, "bader_charges_e": {"Ru1": 1.32, "C2": 0.02, "C6": 0.4, "O7": -1.04, "C8": -0.15, "C10": 0.4, "C11": 0.02, "O15": -1.0, "C16": 0.01, "C20": 0.39, "O21": -1.05, "C22": -0.18, "C24": 0.77, "C25": 0.01, "O29": -1.08, "C30": 0.96, "O31": -1.1, "C32": 0.93, "O33": -1.11}, "work_function_eV": {"the_layer_alone": 5.03, "with_it": 4.6}, "moment_of_the_cell_μB": {"the_layer_alone": 4.89, "with_it": 1.54}, "wavenumbers_cm-1": "47 60 62 77 81 93 98 102 104 121 138 163 166 179 185 195 199 223 226 235 238 251 260 280 304 310 357 380 397 421 440 449 470 476 490 500 512 521 523 556 569 592 608 628 634 673 686 769 788 822 826 842 885 938 943 985 987 1000 1008 1010 1011 1048 1052 1132 1137 1168 1199 1229 1334 1339 1342 1345 1348 1388 1399 1407 1408 1409 1415 1417 1423 1425 1467 1953 2019 2864 2891 2900 2903 2940 2948 2967 2978 3002 3004 3010 3014 3033 3048", "sum_of_the_atoms_moments_without_their_signs_μB": {"about": "Some moments are opposed, so a change in the cell's moment may be one of their order.", "the_layer_alone": 4.9, "with_it": 3.6}, "structure_Å": "Ru1 0.00 0.00 6.39; C2 3.90 0.59 5.90; H3 4.09 1.59 5.47; H4 3.63 0.74 6.96; H5 4.82 0.00 5.86; C6 2.77 -0.09 5.16; O7 1.61 0.68 5.12; C8 2.67 -1.53 5.18; H9 3.56 -2.05 5.53; C10 1.46 -2.36 5.18; C11 1.48 -3.63 6.00; H12 2.42 -4.18 5.86; H13 0.64 -4.29 5.71; H14 1.37 -3.38 7.07; O15 0.22 -1.72 5.25; C16 -3.56 0.78 5.73; H17 -3.91 -0.24 5.52; H18 -4.40 1.48 5.55; H19 -3.28 0.87 6.79; C20 -2.38 1.14 4.84; O21 -1.38 0.15 4.85; C22 -1.83 2.53 5.06; H23 -2.64 3.28 5.09; C24 -0.85 2.85 6.08; C25 -0.56 4.30 6.36; H26 0.45 4.54 5.97; H27 -1.28 4.97 5.88; H28 -0.54 4.46 7.45; O29 -0.19 2.03 6.80; C30 -1.29 -0.70 7.52; O31 -2.04 -1.19 8.25; C32 1.21 -0.30 7.78; O33 1.89 -0.51 8.68; Ru(l) 3.36 -0.64 3.15; Ru(l) 1.33 1.09 3.14; Ru(l) 1.59 -2.77 3.12; Ru(l) -0.46 -1.01 3.27; Ru(l) -2.97 1.09 2.81; Ru(l) -1.05 3.05 3.07"}, "notes": ["Ru(acac)2(CO)2* is bound differently on the clean face (O to 1 Al (×4); C to 1 Al), so the two faces' values are of unlike states."], "doubts": ["Some of these results are doubtful; see the notes after them."], "notes_on_the_results": {"doubts": ["Ru(acac)2(CO)2* has a moment in r²SCAN+rVV10 that differs from rev-vdW-DF2's by over 2 μB, so that energy may include the slab's own magnetism.", "Ru(acac)2(CO)2* had the program's warning on its electronic state: unconfirmed state.", "The layer alone has a moment in r²SCAN+rVV10 and RPBE that differs from rev-vdW-DF2's by over 2 μB, so that energy may include the slab's own magnetism."]}, "run_times": ["a search for a fragment's layers with the learned potential PET-MAD (164 atoms): 3,886 s on 16 vCPUs (AMD EPYC).", "anneals by molecular dynamics, and relaxations with a learned potential, and not DFT (162 atoms): 92 s on one shared H100.", "relaxations with a learned potential, and not DFT, 2 runs (162 to 195 atoms): 1 to 87 s each on one shared H100.", "rev-vdW-DF2 relaxation of a slab in our DFT code, 7 runs (162 to 195 atoms): 983 to 6,040 s each on 16 vCPUs (AMD EPYC, Intel Xeon).", "rev-vdW-DF2 single point on a slab in our DFT code, with a search for lower electronic states, 3 runs (162 to 195 atoms): 1,925 to 6,547 s each on 32 vCPUs (AMD EPYC, Intel Xeon).", "a search for a fragment's poses with the learned potential PET-MAD (195 atoms): 4,023 s on 16 vCPUs (AMD EPYC).", "r²SCAN+rVV10 single point on a slab in our DFT code, with a search for lower electronic states, 2 runs (162 to 195 atoms): 793 to 814 s each on 32 vCPUs (AMD EPYC).", "optB88-vdW single point on a slab in our DFT code, with a search for lower electronic states, 2 runs (162 to 195 atoms): 394 to 895 s each on 32 vCPUs (AMD EPYC).", "RPBE single point on a slab in our DFT code, with a search for lower electronic states, 2 runs (162 to 195 atoms): 288 to 1,132 s each on 32 vCPUs (AMD EPYC, Intel Xeon).", "rev-vdW-DF2 single point on a slab in our DFT code, with a search for lower electronic states (162 atoms): 804 s on 16 vCPUs (Intel Xeon).", "rev-vdW-DF2 force constants of an adsorbate by finite differences in our DFT code, 6 runs (195 atoms): 2,414 to 9,851 s each on 16 vCPUs (AMD EPYC, Intel Xeon)."]}